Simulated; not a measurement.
{"formula": "Sr3SbBO3", "space_group": "P6_3/mmc", "property": "point defect", "of": {"defect": "O on Sb's site"}, "method": {"name": "DD-RSH-CAM supercell at one k-point, with the atoms held where r²SCAN left them after a search in PBEsol, and corrected for its size", "program": "VASP 6.6.1, with our DFT code for the band gap and the permittivities, and pydefect 0.10.1 for the correction"}, "notes": ["Charges from +1 to −3 were calculated, in a supercell of 64 atoms whose images lie 10.7 Å apart. There, at one mean-value k-point, away from Γ, VASP relaxed 21 defect structures with PBEsol, and then, with r²SCAN, the best at each charge that the defect held. A relaxation stops, often at its first step in the second functional, once it is predicted to gain under 4 meV more in the first or 8 meV in the second, and that gain is counted. One that runs out of steps may have up to 50 meV left. The size correction (after Kumagai and Oba) uses a static permittivity of 10.4 to 11.3 by axis.", "The remaining notes are on the crystal's structure and ground state.", "The gap in r²SCAN is typically 20 to 30% too narrow, by our tests.", "With spin–orbit coupling a gap in r²SCAN is usually too narrow, so it needn't be nearer the real one than the gap without."], "caution": "Some of these results are doubtful; see the notes after them.", "structure": {"cell": {"a": 5.344, "c": 13.673}, "sites": [["Sr", "2b", 0, 0, 0.25], ["Sr", "4f", "1/3", "2/3", 0.6112], ["Sb", "2a", 0, 0, 0], ["B", "2c", "1/3", "2/3", 0.25], ["O", "6h", 0.4829, 0.9658, 0.25]], "relaxed_in": "r²SCAN", "starting_structure": "a calculated one, made by putting other elements into a structure from the Materials Project or the Crystallography Open Database and relaxing it with the learned potential PET-OMat"}, "values": {"stable_charges": null, "transition_levels": null}, "ground_state": {"method": "r²SCAN", "program": "our DFT code", "energy_above_hull_meV_per_atom": 0, "magnetic_order": "none"}, "notes_on_the_results": {"notes": ["VASP then ran DD-RSH-CAM on five of the defect's structures and on the perfect cell, with the atoms held. Those are the states that were stable in r²SCAN or might become so, and the hybrid hasn't tested any other charge. The valence-band top is the perfect cell's highest level, moved by r²SCAN's step from its k-point to the true top, and the gap of 3.5 eV is DD-RSH-CAM's by our DFT code. These values leave out spin–orbit coupling, which narrows the ground state's gap by 0.15 eV. DD-RSH-CAM's share of exact exchange falls from 100% at short range to 21% at long range, which is the inverse of the crystal's electronic permittivity, and is half way between at 0.4 Å.", "Its levels in DD-RSH-CAM aren't settled, since not every run finished soundly.", "Counting from the valence-band top, the study from r²SCAN's energies, in HSE06's gap of 2.9 eV, has (+1/0) at 1.43 eV; (0/−1) at 2.29 eV. That puts (+1/0) 1.50 eV and (0/−1) 0.63 eV below HSE06's conduction-band bottom.", "These further numbers aren't settled. By DD-RSH-CAM's own states, at +1, −1, −2 and −3, (+1/−1) lies 1.23 eV below the conduction-band bottom."], "on_the_method": {"known_error": "This sort of defect wasn't checked systematically, but donors' levels deeper than 0.1 eV were 0.4 eV from measured ones on average, and anion vacancies' 0.2 eV."}}, "run_times": {"this_property": ["Our DFT code, r²SCAN DFPT permittivity and Born charges with their ground state (16 atoms, 50 k-points, further k-points of its own for the field's response): 62 s on 4 vCPUs (AMD EPYC).", "Our DFT code, RPA@r²SCAN dielectric matrix at one q-point with its ground state (16 atoms, 4 k-points, 1,411 empty bands, 150 eV screening cutoff): 35 s on 16 vCPUs (AMD EPYC).", "Our DFT code, DD-RSH-CAM single point (16 atoms, 50 k-points): 54 s on 16 vCPUs (AMD EPYC).", "Our DFT code, DD-RSH-CAM's screened stand-in single point with band energies (16 atoms, 50 k-points, bands at 3 k-points): 80 s on 16 vCPUs (Intel Xeon).", "Our DFT code, r²SCAN single point (16 atoms, 50 k-points): 6 s on 4 vCPUs (AMD EPYC 9R45).", "Our DFT code, HSE06 single point with band energies (16 atoms, 50 k-points, bands at 3 k-points): 56 s on 16 vCPUs (AMD EPYC).", "Our DFT code, r²SCAN single point with band energies (16 atoms, 108 k-points, bands at 4 k-points): 11 s on 4 vCPUs (Intel Xeon Platinum 8375C).", "Our DFT code, r²SCAN DFPT Γ-point phonons, permittivity and Born charges with their ground state (16 atoms, 50 k-points, further k-points of its own for the field's response): 5.2 min on 4 vCPUs (Intel Xeon Platinum 8175M).", "pydefect, finite-size charge corrections, 25 runs: 1 to 3 s each on 4 vCPUs, summing to 50 s.", "Its runs, timed or not, include those on the perfect crystal, and the semilocal search for the defect's structures."]}}